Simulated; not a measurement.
{"formula": "CuNiSbS4", "space_group": "Imma", "property": "magnetic ground state among collinear orders", "method": {"name": "r²SCAN", "program": "dft", "known_error": "On insulators without a U in our tests, it told rightly whether a magnet has a net moment or is an antiferromagnet in 124 of 135, missed measured ordered moments by 0.4 μB on average, and gave an order to 9 of 22 that really have none. Its competing phases and elements may have used any of our builds. Put on one zero, their energies agreed within 0.13 meV per atom in nine of ten, but about one magnetic run in fifty ended in another state."}, "notes": ["The moments are spins alone, and a site's is that within a sphere whose radius is about 0.4 of its atom's shortest bond.", "A label such as S2 counts that element's sites, in the structure's order.", "The values with spin–orbit coupling rest on a further run, with no atom moved and the spins started along c. All the others leave it out."], "caution": "Some of these results are doubtful; see the notes after them.", "values": {"magnetic_order": "antiferromagnetic", "kind_of_order_is_decided_in_this_method": true, "net_moment_μB_per_formula_unit": 0.0, "site_moments_μB": {"Ni": [1.35, -1.35], "S2": [0.05, -0.05]}, "with_spin_orbit": {"sizes_of_spin_moments_μB": {"Ni": 1.35}}, "without_it_on_the_same_k_points": {"sizes_of_spin_moments_μB": {"Ni": 1.35}}, "list_of_orders": [{"order": "spins opposed in none of the Ni–Ni pairs at 3.55 Å, all at 6.20 Å and none at 7.27 Å", "energy_meV_per_magnetic_atom": -29}, {"order": "the ground state's order (spins opposed in all of the Ni–Ni pairs at 3.55 Å, none at 6.20 Å and none at 7.27 Å)", "energy_meV_per_magnetic_atom": -29}, {"order": "spins opposed in half of the Ni–Ni pairs at 3.55 Å, half at 6.20 Å and all at 7.27 Å", "energy_meV_per_magnetic_atom": -19.8}, {"order": "spins opposed in half of the Ni–Ni pairs at 3.55 Å, half at 6.20 Å and none at 7.27 Å", "energy_meV_per_magnetic_atom": -18.3}, {"order": "parallel spins", "energy_meV_per_magnetic_atom": 0}]}, "structure": {"cell": {"a": 7.115, "b": 7.276, "c": 10.009}, "sites": [["Cu", "4e", 0, 0.25, 0.6464], ["Ni", "4c", 0.25, 0.25, 0.25], ["Sb", "4a", 0, 0, 0], ["S", "8h", 0, 0.0248, 0.2478], ["S", "8i", 0.2456, 0.25, 0.4927]], "relaxed_in": "r²SCAN", "starting_structure": "a calculated one from the Alexandria database"}, "ground_state": {"method": "r²SCAN", "program": "dft", "energy_above_hull_meV_per_atom": 25}, "notes_on_the_results": {"notes": ["By their coarse meshes of k-points, the list's energies can be several meV off.", "Spins are opposed in all of the Ni–Ni pairs at 3.56 Å. The spins form alternating (100) layers, 3.6 Å apart.", "This is the lowest state found from ten collinear starts. The list's distances and energies, per Ni, are from rougher runs with fewer k-points, on the structure relaxed from parallel spins. With the two compared states relaxed and with the full k-points, this state lies 30 meV per Ni below parallel spins. The list leaves out further states, from −18.0 up.", "The ground state's band edges weren't searched for again with spin–orbit coupling, so its gap with that may be too wide.", "Calculated moments can open a gap as narrow as this crystal's in one that is really a metal, as r²SCAN's do in TaSe₂, though a real gap may also be wider."]}}